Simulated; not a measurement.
{"material": "amorphous Be₀.₈Ta₀.₂O₁.₃ on GaN", "family": "amorphous insulators on GaN and silicon carbide", "design": {"channel": "GaN", "host": "Be", "guest": "Ta", "share": 0.2, "nitrogen": 0}, "what": "one cell of amorphous Be₀.₈Ta₀.₂O₁.₃", "formula": "Be48Ta12O78", "method": "Quenched from the melt with the learned potential PET-MAD, which also gave the vibrations, and relaxed with its cell in r²SCAN (our DFT code). The gap with vibrations is from one snapshot, so its difference from the gap at rest is noisy. A gap is at Γ. It passes over one filled level for every 20 anions, and up to as many empty ones that are spread over fewer than ten atoms. The optical permittivity is from r²SCAN in VASP.", "check_against_measurements": {"summary": "Barriers for holes were compared with 18 photoemission values from three groups, mostly of simple oxides on GaN. A change of insulator within one group's values was 0.63 eV off, against 1.03 eV for predicting no change, but among the metal oxides alone it was hardly better than predicting no change. Barriers for electrons failed the same check (1.6 eV off, no better than no change), and oxynitrides, the interface's own dipole and the other properties are unchecked.", "properties": {"barrier for holes": {"bar": "missed, with an error in a change of 0.63 eV, where 0.5 was allowed and predicting no change gives 1.03", "least_change_taken_as_resolved": "0.65 eV"}}, "failed": {"barrier for electrons": "an error in a change of 1.63 eV, against a bar of 0.50 and 1.60 for predicting no change"}}, "known_limit": "Against 12 measured cases on GaN and SiC, ten of this method's conduction edges were within about 0.8 eV, as often high as low. MgO's was about 3 eV too low, and that of an oxide of Al and Ti 1.5 eV too high. So a change in the barrier for electrons between insulators was no better than predicting none.", "caveats": ["By our own rule, a cell is partly crystallised if its cations' strongest Bragg peak is over half a perfect crystal's. Glassy ones have 0.15 to 0.4 of it, and some lie between.", "The hybrid's gaps of these glasses can miss those of real films by about 2 eV either way. Silica's is 9.9 eV against a measured 8.9 (Afanas'ev and Stesmans, 2000), and MgO's barriers on GaN are 2.3 eV for holes and 0.1 for electrons, against a measured 1.2 and 2.8 (Supardan and colleagues, 2019)."], "quench_ps": 15.0, "partly_crystallised": false, "density_g_cm3": 4.362, "optical_permittivity_zz": 3.065, "gap_ev": {"r2scan": 4.724, "hse06": 5.653, "dielectric_dependent_pbe0": 7.184, "dielectric_dependent_pbe0_with_vibrations": 7.099}, "cations": {"Be": {"anions_around": 3.417, "median_bond_angstrom": 1.579}, "Ta": {"anions_around": 5.917, "median_bond_angstrom": 2.004}}, "largest_force_left_ev_angstrom": 0.045, "structure_from_learned_potential": {"lattice_angstrom": [[11.403, 0.0, 0.0], [0.0, 11.403, 0.0], [0.0, 0.0, 11.403]], "sites_fractional": [["O", 0.7434, 0.5441, 0.3995], ["O", 0.1406, 0.2589, 0.9865], ["Be", 0.2484, 0.1622, 0.9686], ["O", 0.8461, 0.9077, 0.2125], ["O", 0.5344, 0.1548, 0.8813], ["O", 0.1582, 0.1228, 0.4463], ["O", 0.4574, 0.1176, 0.508], ["Be", 0.7535, 0.0911, 0.6557], ["Be", 0.1029, 0.6402, 0.5906], ["O", 0.3858, 0.5171, 0.2352], ["O", 0.7872, 0.1405, 0.2037], ["Be", 0.5478, 0.8156, 0.6282], ["Be", 0.7615, 0.4964, 0.6688], ["O", 0.5194, 0.3431, 0.5234], ["Ta", 0.8911, 0.7566, 0.2048], ["O", 0.221, 0.4122, 0.8447], ["Be", 0.5298, 0.0325, 0.2414], ["Be", 0.9497, 0.8311, 0.6018], ["O", 0.2803, 0.3155, 0.5694], ["Be", 0.3759, 0.8561, 0.2725], ["O", 0.6823, 0.303, 0.1198], ["Be", 0.9423, 0.0272, 0.6998], ["O", 0.2264, 0.3822, 0.1583], ["O", 0.644, 0.1944, 0.6738], ["Be", 0.7394, 0.6857, 0.7582], ["O", 0.948, 0.2232, 0.4086], ["O", 0.0145, 0.8273, 0.9043], ["O", 0.7079, 0.3152, 0.8728], ["O", 0.4942, 0.5969, 0.7336], ["Be", 0.3475, 0.3695, 0.2181], ["Be", 0.2962, 0.6889, 0.9196], ["O", 0.8791, 0.3833, 0.2278], ["O", 0.378, 0.5261, 0.5574], ["Be", 0.8948, 0.7774, 0.9084], ["O", 0.7962, 0.4714, 0.0172], ["O", 0.6667, 0.6359, 0.8699], ["Be", 0.4259, 0.1265, 0.8038], ["Ta", 0.7041, 0.9121, 0.4395], ["Be", 0.4508, 0.1937, 0.0962], ["Be", 0.5727, 0.3833, 0.1621], ["O", 0.3027, 0.186, 0.8269], ["O", 0.0296, 0.481, 0.0419], ["Ta", 0.4283, 0.6266, 0.1147], ["O", 0.6227, 0.8484, 0.7354], ["Be", 0.9742, 0.2147, 0.6934], ["Be", 0.3149, 0.3235, 0.7903], ["O", 0.9124, 0.2495, 0.8149], ["Be", 0.656, 0.1752, 0.1783], ["Be", 0.2541, 0.8153, 0.4563], ["Be", 0.5332, 0.6509, 0.8459], ["O", 0.0233, 0.9326, 0.638], ["Be", 0.5356, 0.9339, 0.7962], ["O", 0.1633, 0.0541, 0.9367], ["Be", 0.5487, 0.0891, 0.6091], ["Ta", 0.0004, 0.1695, 0.9399], ["Be", 0.3055, 0.0343, 0.1558], ["O", 0.8474, 0.724, 0.0269], ["Be", 0.7574, 0.8855, 0.7542], ["O", 0.7563, 0.6279, 0.6347], ["O", 0.0806, 0.3957, 0.3865], ["O", 0.5294, 0.9307, 0.9321], ["Ta", 0.7091, 0.6134, 0.038], ["O", 0.8096, 0.0062, 0.7526], ["O", 0.9249, 0.5009, 0.5148], ["O", 0.6167, 0.9473, 0.3088], ["O", 0.2175, 0.7074, 0.553], ["O", 0.9907, 0.7072, 0.5737], ["Be", 0.6274, 0.2277, 0.811], ["Be", 0.1865, 0.0752, 0.7994], ["Be", 0.8246, 0.2613, 0.1608], ["Be", 0.4984, 0.7442, 0.4056], ["O", 0.238, 0.8056, 0.9634], ["O", 0.0387, 0.3098, 0.6137], ["Ta", 0.1161, 0.9001, 0.0043], ["Be", 0.6468, 0.3178, 0.5906], ["O", 0.6482, 0.4285, 0.6726], ["O", 0.8703, 0.4438, 0.7251], ["O", 0.4626, 0.0238, 0.7146], ["O", 0.4269, 0.3733, 0.7324], ["Be", 0.6868, 0.6429, 0.3152], ["Ta", 0.9066, 0.3785, 0.3917], ["Be", 0.9138, 0.4167, 0.0827], ["O", 0.3367, 0.1305, 0.0657], ["O", 0.2579, 0.6316, 0.7907], ["O", 0.2394, 0.9666, 0.7433], ["O", 0.7532, 0.7575, 0.3644], ["Ta", 0.1466, 0.2802, 0.4858], ["Be", 0.1818, 0.516, 0.7683], ["Be", 0.5152, 0.8103, 0.99], ["Ta", 0.8489, 0.6623, 0.4864], ["O", 0.5715, 0.1653, 0.2963], ["O", 0.7625, 0.6329, 0.1968], ["O", 0.8249, 0.83, 0.5497], ["Ta", 0.3464, 0.6531, 0.6508], ["Be", 0.9844, 0.4493, 0.6409], ["O", 0.1648, 0.8826, 0.3649], ["O", 0.8858, 0.1322, 0.6089], ["Be", 0.1317, 0.8822, 0.2381], ["O", 0.5715, 0.4096, 0.3123], ["Be", 0.824, 0.3479, 0.8061], ["O", 0.8329, 0.0232, 0.4017], ["O", 0.3714, 0.7647, 0.17], ["Be", 0.889, 0.1229, 0.474], ["Ta", 0.1785, 0.4307, 0.0181], ["O", 0.5802, 0.7985, 0.502], ["O", 0.0494, 0.8072, 0.1507], ["O", 0.2561, 0.9331, 0.5432], ["O", 0.9594, 0.0336, 0.0093], ["O", 0.3756, 0.7927, 0.3928], ["Be", 0.1571, 0.9357, 0.6433], ["O", 0.4133, 0.8085, 0.6589], ["Be", 0.6736, 0.4273, 0.402], ["O", 0.747, 0.3337, 0.469], ["O", 0.5726, 0.5156, 0.0908], ["Be", 0.1928, 0.9948, 0.4386], ["Be", 0.5283, 0.4637, 0.7188], ["O", 0.5826, 0.7335, 0.079], ["O", 0.4527, 0.3191, 0.1375], ["O", 0.9521, 0.6819, 0.34], ["Be", 0.5498, 0.0573, 0.9765], ["Ta", 0.4719, 0.2386, 0.4037], ["O", 0.9018, 0.2758, 0.0413], ["O", 0.3984, 0.9873, 0.2421], ["O", 0.6618, 0.0157, 0.5654], ["O", 0.3323, 0.2911, 0.3387], ["O", 0.5477, 0.6459, 0.3228], ["O", 0.5595, 0.097, 0.1045], ["O", 0.0988, 0.5285, 0.6673], ["O", 0.0519, 0.1142, 0.7662], ["O", 0.186, 0.9717, 0.1541], ["Be", 0.3954, 0.388, 0.5929], ["O", 0.2902, 0.5748, 0.0202], ["Be", 0.8258, 0.0316, 0.2633], ["Be", 0.3456, 0.9432, 0.6588], ["Be", 0.4951, 0.5224, 0.3145], ["O", 0.8259, 0.7783, 0.7956], ["Be", 0.7347, 0.3448, 0.9999], ["O", 0.4408, 0.7053, 0.9306]]}, "structure_after_r2scan": {"lattice_angstrom": [[11.21, -0.063, 0.311], [-0.063, 11.47, 0.077], [0.311, 0.077, 11.414]], "sites_fractional": [["O", 0.7291, 0.5493, 0.4128], ["O", 0.134, 0.257, 0.9937], ["Be", 0.2395, 0.1606, 0.9746], ["O", 0.8464, 0.9109, 0.2043], ["O", 0.531, 0.1538, 0.8828], ["O", 0.1626, 0.1221, 0.4465], ["O", 0.4627, 0.1286, 0.5151], ["Be", 0.7567, 0.0898, 0.6528], ["Be", 0.1057, 0.6401, 0.589], ["O", 0.3778, 0.5162, 0.2416], ["O", 0.7866, 0.145, 0.2049], ["Be", 0.5521, 0.8123, 0.6321], ["Be", 0.7689, 0.4965, 0.6665], ["O", 0.53, 0.3501, 0.5212], ["Ta", 0.8818, 0.7567, 0.2045], ["O", 0.216, 0.4083, 0.8428], ["Be", 0.5262, 0.0337, 0.2456], ["Be", 0.9518, 0.827, 0.5934], ["O", 0.29, 0.3135, 0.5683], ["Be", 0.3716, 0.8544, 0.2745], ["O", 0.6809, 0.3064, 0.123], ["Be", 0.9426, 0.0242, 0.6973], ["O", 0.2199, 0.3804, 0.1603], ["O", 0.6481, 0.1941, 0.674], ["Be", 0.7558, 0.679, 0.7628], ["O", 0.955, 0.2212, 0.3967], ["O", 0.0124, 0.8436, 0.9127], ["O", 0.7067, 0.3156, 0.8751], ["O", 0.5002, 0.5989, 0.7304], ["Be", 0.3391, 0.3712, 0.2204], ["Be", 0.3006, 0.6787, 0.9189], ["O", 0.8812, 0.385, 0.225], ["O", 0.3844, 0.5289, 0.5546], ["Be", 0.8924, 0.7891, 0.9111], ["O", 0.796, 0.4762, 0.0147], ["O", 0.6716, 0.6329, 0.8708], ["Be", 0.4244, 0.1246, 0.8069], ["Ta", 0.7076, 0.9143, 0.4367], ["Be", 0.4483, 0.1952, 0.0967], ["Be", 0.569, 0.384, 0.1647], ["O", 0.2993, 0.1832, 0.8268], ["O", 0.0295, 0.4885, 0.0414], ["Ta", 0.4212, 0.6261, 0.1177], ["O", 0.6207, 0.8466, 0.7392], ["Be", 0.9801, 0.2123, 0.6837], ["Be", 0.3117, 0.3202, 0.7882], ["O", 0.9105, 0.2472, 0.8037], ["Be", 0.6544, 0.1773, 0.1777], ["Be", 0.2576, 0.8182, 0.4635], ["Be", 0.5403, 0.6527, 0.8409], ["O", 0.0225, 0.9266, 0.6382], ["Be", 0.5333, 0.9339, 0.7994], ["O", 0.1522, 0.0537, 0.9423], ["Be", 0.552, 0.0911, 0.6108], ["Ta", 0.9916, 0.1716, 0.9313], ["Be", 0.3036, 0.0333, 0.1572], ["O", 0.8434, 0.7297, 0.0289], ["Be", 0.7557, 0.8832, 0.7554], ["O", 0.7635, 0.6281, 0.6394], ["O", 0.0898, 0.3978, 0.3826], ["O", 0.5256, 0.9317, 0.9357], ["Ta", 0.7066, 0.6127, 0.0397], ["O", 0.8054, 0.0049, 0.7499], ["O", 0.9237, 0.4978, 0.5095], ["O", 0.615, 0.9528, 0.3142], ["O", 0.2227, 0.7107, 0.5587], ["O", 0.9939, 0.7041, 0.5644], ["Be", 0.6289, 0.2286, 0.8127], ["Be", 0.1849, 0.0721, 0.8024], ["Be", 0.8219, 0.2672, 0.1613], ["Be", 0.5019, 0.7467, 0.4081], ["O", 0.2425, 0.7957, 0.9619], ["O", 0.0433, 0.311, 0.6029], ["Ta", 0.1253, 0.8924, 0.0086], ["Be", 0.654, 0.3168, 0.5901], ["O", 0.6548, 0.4259, 0.6718], ["O", 0.8759, 0.4468, 0.7257], ["O", 0.4626, 0.0226, 0.718], ["O", 0.4275, 0.3759, 0.7317], ["Be", 0.6824, 0.6403, 0.32], ["Ta", 0.914, 0.3749, 0.3864], ["Be", 0.9106, 0.4235, 0.0798], ["O", 0.3334, 0.1308, 0.0652], ["O", 0.2568, 0.6258, 0.7934], ["O", 0.2355, 0.9599, 0.7508], ["O", 0.7557, 0.7593, 0.3547], ["Ta", 0.1634, 0.2816, 0.4736], ["Be", 0.1778, 0.5125, 0.7683], ["Be", 0.5139, 0.8088, 0.9888], ["Ta", 0.8502, 0.6597, 0.48], ["O", 0.5621, 0.168, 0.2968], ["O", 0.7577, 0.6256, 0.1982], ["O", 0.8282, 0.8277, 0.5394], ["Ta", 0.3503, 0.6523, 0.6516], ["Be", 0.9894, 0.446, 0.6342], ["O", 0.1682, 0.8823, 0.3694], ["O", 0.8936, 0.1274, 0.6017], ["Be", 0.1302, 0.8776, 0.2441], ["O", 0.5654, 0.4103, 0.3148], ["Be", 0.8249, 0.3478, 0.8026], ["O", 0.8427, 0.0217, 0.3939], ["O", 0.3585, 0.7607, 0.1762], ["Be", 0.9009, 0.1184, 0.4664], ["Ta", 0.1757, 0.4254, 0.0193], ["O", 0.5854, 0.794, 0.5042], ["O", 0.0511, 0.8033, 0.1548], ["O", 0.2591, 0.9364, 0.5471], ["O", 0.9198, 0.0507, 0.9989], ["O", 0.3812, 0.7989, 0.3968], ["Be", 0.1564, 0.9341, 0.6495], ["O", 0.4136, 0.8089, 0.6614], ["Be", 0.6634, 0.4269, 0.4129], ["O", 0.7508, 0.3333, 0.4654], ["O", 0.567, 0.5161, 0.0949], ["Be", 0.1957, 0.9943, 0.4422], ["Be", 0.5328, 0.4653, 0.7187], ["O", 0.5765, 0.7334, 0.0802], ["O", 0.448, 0.3181, 0.142], ["O", 0.9518, 0.6732, 0.3314], ["Be", 0.5475, 0.0574, 0.9792], ["Ta", 0.4681, 0.2478, 0.4072], ["O", 0.8913, 0.2878, 0.0319], ["O", 0.3945, 0.9854, 0.2415], ["O", 0.6645, 0.0155, 0.5639], ["O", 0.3202, 0.2954, 0.346], ["O", 0.5426, 0.646, 0.326], ["O", 0.5595, 0.1, 0.1052], ["O", 0.1034, 0.5272, 0.6633], ["O", 0.0544, 0.1111, 0.7607], ["O", 0.183, 0.9695, 0.1556], ["Be", 0.4005, 0.3928, 0.5944], ["O", 0.292, 0.5686, 0.0198], ["Be", 0.8301, 0.0342, 0.2556], ["Be", 0.3464, 0.9406, 0.6635], ["Be", 0.487, 0.5235, 0.3192], ["O", 0.8321, 0.7814, 0.7958], ["Be", 0.7456, 0.3406, 0.9998], ["O", 0.4443, 0.704, 0.9279]]}, "run_times": ["r²SCAN and HSE06 on the channel's crystal in our DFT code (4 atoms): 11 s on 16 vCPUs (Intel Xeon).", "melt, quench and vibrations of the glass with PET-MAD, 6 runs (138 atoms): 2,430 to 3,084 s each on 4 vCPUs (AMD EPYC).", "r²SCAN relaxation of the glass in our DFT code, 6 runs (138 atoms): 204 to 614 s each on 16 vCPUs (Intel Xeon).", "levels of the glass in our DFT code, once with HSE06 and twice with dielectric-dependent PBE0, 6 runs (138 atoms): 223 to 727 s each on 16 vCPUs (AMD EPYC, Intel Xeon).", "melt and quench of the insulator on the channel with PET-MAD, 10 runs (315 atoms): 1,153 to 2,003 s each on 16 vCPUs (AMD EPYC, Intel Xeon).", "r²SCAN relaxation of the stack in our DFT code, 10 runs (405 atoms): 455 to 844 s each on 16 vCPUs (Intel Xeon)."]}